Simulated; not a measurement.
{"formula": "Y4Cu2AuSb8", "space_group": "I-42m", "property": "Bader charges", "method": {"name": "r²SCAN, with Bader's analysis of the density", "program": "our DFT code", "known_error": "In our tests on over 100 crystals, our DFT code's and VASP's mean charges of an element differed by 0.01 e in the median, and by about 0.3 e at most, in perchlorates, where our DFT code's match a calculation with all the electrons."}, "notes": ["Sites are numbered by element in the order of the structure's list, and are given only where an element's atoms differ by 0.05 e or more.", "A Bader charge is not an oxidation state: in a salt it's usually smaller, and in an alloy it also counts how the atoms share the space.", "Our own script averages the atoms' charges, and gives any maximum of the density on a bond between two like atoms of a non-metal or metalloid to those atoms.", "Electrons between the atoms, as in an electride, count as an atom's unless the density has a maximum there.", "The values leave out spin–orbit coupling."], "values": {"mean_charges_e": {"Y": 1.69, "Cu": -0.15, "Au": -0.88, "Sb": -0.7}, "charges_of_unlike_sites_e": {"Sb1": -0.61, "Sb2": -0.61, "Sb3": -0.79}, "mean_basin_volumes_Å3": {"Y": 16.4, "Cu": 15.6, "Au": 22.7, "Sb": 31.0}}, "structure": {"cell": {"a": 6.107, "c": 19.701}, "sites": [["Y", "8i", 0.2413, 0.2413, 0.1243], ["Cu", "4c", 0, 0.5, 0], ["Au", "2a", 0, 0, 0], ["Sb", "4d", 0, 0.5, 0.25], ["Sb", "4e", 0, 0, 0.2505], ["Sb", "8i", 0.2339, 0.2339, 0.4226]], "relaxed_in": "r²SCAN", "starting_structure": "a calculated one, made by putting other elements into a structure from the Materials Project or the Crystallography Open Database and relaxing it with the learned potential PET-OMat"}, "ground_state": {"method": "r²SCAN", "program": "our DFT code", "energy_above_hull_meV_per_atom": 37, "magnetic_order": "none"}, "run_times": {"this_property": ["Our DFT code, r²SCAN single point with Bader charges (15 atoms, 243 k-points): 85 s on 4 vCPUs (Intel Xeon)."]}}